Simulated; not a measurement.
{"formula": "K2RaSnTe4", "space_group": "I-42m", "property": "phonon spectrum", "method": {"name": "harmonic phonons by finite displacements in r²SCAN+rVV10", "program": "Our DFT code for the forces and phonopy 4.13 for the interpolation, with our own scripts for the force constants and sums", "known_error": "In our tests of r²SCAN, 11 of 136 crystals with a measured structure had an imaginary mode, and in 7 crystals whose lowest mode was at 20i to 73i cm⁻¹, VASP's lay within 9 cm⁻¹ of it."}, "notes": ["The force constants are from frozen waves at 4 distinct wavevectors, on a superlattice that is at least 14 Å across.", "The LO–TO splitting is from Born charges and ε∞ found by perturbation theory in our DFT code with r²SCAN.", "The optical frequencies at Γ are without the shift of the longitudinal modes.", "The zone's boundary is listed only where a wave doubles the cell.", "The dispersion's lines are in the reciprocal axes of the conventional cell, and run from Γ up to the wave that doubles the primitive cell. A point with * is interpolated, which is least sure for the lowest branches, and can make a real mode imaginary. At ζ = 0 the longitudinal modes have their shift for that direction.", "A negative frequency is an imaginary one.", "Wavevectors q are in the reciprocal axes of the conventional cell.", "The vibrations are calculated without spin–orbit coupling, which can shift them with such heavy atoms.", "The remaining notes are on the crystal's structure and ground state.", "Nearly all the compounds of Ra from which the hull is built are copies of like elements' compounds, so a missing competing phase is likelier than usual.", "Without spin–orbit coupling, a narrow gap in r²SCAN+rVV10 of a compound of Sb, Te, Hg or Tl can be too wide as well as too narrow."], "caution": "Some of these results are doubtful; see the notes after them.", "structure": {"cell": {"a": 8.426, "c": 8.512}, "sites": [["K", "4c", 0, 0.5, 0], ["Ra", "2a", 0, 0, 0], ["Sn", "2b", 0, 0, 0.5], ["Te", "8i", 0.193, 0.193, 0.3139]], "relaxed_in": "r²SCAN+rVV10", "starting_structure": "a calculated one, made by putting other elements into a structure from the Materials Project or the Crystallography Open Database, with its cell estimated from like compounds, by learned potentials and a fit to DFT's volumes"}, "values": {"has_imaginary_modes": true, "most_imaginary_frequency_cm-1": -25, "most_imaginary_at": "q = (0, 0, 1)", "highest_frequency_cm-1": 183, "optical_frequencies_at_gamma_cm-1": [44, 44, 45, 62, 62, 64, 66, 80, 81, 81, 92, 108, 114, 118, 118, 124, 141, 141, 172, 174, 174], "highest_longitudinal_frequency_at_gamma_cm-1": 182, "frequencies_at_zone_boundary_cm-1": {"q = (0, 0, 1)": [-25, 13, 13, 38, 44, 44, 66, 66, 71, 80, 90, 90, 93, 97, 98, 112, 117, 117, 125, 138, 138, 182, 183, 183], "q = (1/2, 0, 1/2)": [24, 30, 34, 39, 44, 47, 49, 62, 67, 69, 84, 85, 93, 101, 106, 106, 116, 120, 124, 140, 143, 174, 178, 180], "q = (1/2, 1/2, 0)": [24, 30, 36, 39, 40, 44, 51, 56, 68, 69, 85, 92, 94, 95, 96, 114, 117, 118, 124, 143, 144, 174, 178, 179]}, "dispersion_cm-1": {"(ζ, 0, 0)": {"ζ = 0": [0, 0, 0, 44, 45, 47, 62, 63, 64, 66, 80, 81, 85, 92, 108, 114, 118, 118, 124, 141, 152, 172, 174, 182], "ζ = 1/4*": [-8, 9, 25, 41, 45, 46, 58, 62, 65, 72, 74, 82, 90, 94, 106, 113, 117, 119, 124, 141, 150, 174, 175, 182], "ζ = 1/2*": [-10, 7, 35, 38, 43, 43, 61, 63, 67, 69, 84, 84, 92, 96, 103, 112, 117, 120, 125, 140, 145, 177, 178, 181], "ζ = 3/4*": [-21, 12, 24, 38, 43, 43, 65, 67, 70, 74, 87, 92, 92, 96, 99, 112, 117, 118, 125, 139, 140, 180, 181, 182], "ζ = 1": [-25, 13, 13, 38, 44, 44, 66, 66, 71, 80, 90, 90, 93, 97, 98, 112, 117, 117, 125, 138, 138, 182, 183, 183]}, "(ζ, ζ, 0)": {"ζ = 0": [0, 0, 0, 44, 45, 47, 62, 63, 64, 66, 80, 81, 85, 92, 108, 114, 118, 118, 124, 141, 152, 172, 174, 182], "ζ = 1/24*": [-4, 4, 7, 44, 45, 47, 62, 62, 64, 67, 78, 83, 85, 92, 108, 113, 118, 118, 124, 142, 152, 173, 174, 182], "ζ = 1/8*": [3, 11, 16, 42, 45, 46, 59, 62, 65, 71, 73, 85, 86, 93, 107, 113, 118, 118, 124, 142, 151, 173, 174, 182], "ζ = 1/4*": [11, 22, 28, 40, 41, 47, 57, 59, 66, 68, 79, 85, 90, 94, 104, 113, 118, 118, 124, 143, 148, 174, 175, 181], "ζ = 3/8*": [18, 31, 34, 38, 39, 46, 54, 56, 68, 68, 84, 88, 92, 95, 101, 113, 117, 118, 124, 144, 144, 174, 177, 180], "ζ = 1/2": [24, 30, 36, 39, 40, 44, 51, 56, 68, 69, 85, 92, 94, 95, 96, 114, 117, 118, 124, 143, 144, 174, 178, 179]}, "(0, 0, ζ)": {"ζ = 0": [0, 0, 0, 44, 44, 45, 62, 62, 65, 68, 80, 81, 81, 92, 114, 118, 118, 124, 127, 141, 141, 174, 174, 181], "ζ = 1/4*": [10, 10, 30, 42, 44, 44, 56, 63, 63, 72, 80, 82, 82, 97, 111, 118, 118, 122, 127, 141, 141, 175, 175, 180], "ζ = 1/2*": [17, 17, 30, 42, 42, 43, 54, 65, 65, 79, 80, 85, 85, 102, 106, 115, 117, 117, 126, 140, 140, 178, 178, 180], "ζ = 3/4*": [-11, 16, 16, 38, 43, 43, 66, 66, 67, 79, 87, 88, 88, 100, 103, 110, 117, 117, 126, 139, 139, 181, 182, 182], "ζ = 1": [-25, 13, 13, 38, 44, 44, 66, 66, 71, 80, 90, 90, 93, 97, 98, 112, 117, 117, 125, 138, 138, 182, 183, 183]}}, "density_of_states": {"bin_width_cm-1": 10, "percent_of_modes": [1, 3, 4, 8, 9, 4, 11, 2, 7, 9, 5, 11, 4, 2, 7, 0, 0, 9, 4], "percent_imaginary": 0.6}, "mean_frequency_cm-1": null, "zero_point_energy_meV_per_atom": null, "vibrational_entropy_J_per_K_mol_atoms": null, "isochoric_heat_capacity_J_per_K_mol_atoms": null}, "ground_state": {"method": "r²SCAN+rVV10", "program": "our DFT code", "energy_above_hull_meV_per_atom": 0, "magnetic_order": "none"}, "notes_on_the_results": {"notes": ["There are imaginary modes at 1 of the 4 wavevectors that were calculated. The lowest calculated mode is 25i cm⁻¹ at the zone-boundary point q = (0, 0, 1). It has 52% of its kinetic energy on Te and 48% on K. K moves furthest. So the crystal would distort at 0 K, unless zero-point motion prevents it. Heat can make such a structure stable, which harmonic phonons can't show.", "The sums over the modes don't count as values, since they need every mode to be real. With every imaginary mode, which is 0.6% of all, taken as a real one of the same size, the sums over the zone give a mean frequency of 92 cm⁻¹, a zero-point energy of 17.1 meV per atom, and at 298 K an entropy of 49.9 and a heat capacity of 24.4 J/(K·mol of atoms). The lowest gap in the spectrum runs from 127 to 138 cm⁻¹."]}, "run_times": {"this_property": ["Our DFT code, r²SCAN+rVV10 single point (8 atoms, 128 k-points): 74 s on 4 vCPUs (AMD EPYC).", "Our DFT code, r²SCAN+rVV10 single point, 35 runs: from 70 s (8 atoms, 128 k-points) to 4.7 min (16 atoms, 64 k-points) on 16 vCPUs, summing to 85 min.", "Our DFT code, r²SCAN DFPT permittivity and Born charges with their ground state (8 atoms, 72 k-points, 192-point k-mesh for the field's response in a reduced basis, 480-point k-mesh for the sum of the electric susceptibility): 3.5 min on 16 vCPUs (AMD EPYC).", "phonopy, phonon spectrum and thermal properties from given force constants (8 atoms): 2 s on 4 vCPUs (Intel Xeon).", "phonopy, phonon density of states from given force constants (8 atoms): 2 s on 4 vCPUs (Intel Xeon).", "phonopy, phonon dispersion from given force constants (8 atoms): 1 s on 4 vCPUs (Intel Xeon).", "Together these used 24 vCPU-hours."]}}